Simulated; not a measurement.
{"formula": "Zn3Ga", "space_group": "I4/mmm", "property": "orbital make-up of the electronic states", "method": {"name": "r²SCAN, with Löwdin's projections of the states", "program": "our DFT code", "known_error": "In our tests on 61 crystals, our DFT code and VASP agreed within 0.05 eV on a centre and 1 point on a share nine times in ten, but another choice of orbitals often changes a share by 10 to 60% of itself, and typically moves a centre by 0.1 eV, or by 0.3 for an early metal's d and 0.7 for a metal's p."}, "notes": ["Our DFT code projects the states on free atoms' orbitals, made orthogonal by Löwdin's method, and our own script averages over energy, so counts and shares are approximate.", "A shell's centre is the mean energy of the middle 80% of its filled states, over all its element's atoms, and its marks are the means around their 10% and 90% points. Its count includes its share of the bonds, so a formally empty shell has one too.", "In our tests against measurement (in arXiv:1505.05245 and arXiv:2007.11150), r²SCAN put the d states of Zn and Cd 1.6 to 3.2 eV too high.", "Energies are from the Fermi level, and states are counted down to −17 eV. A shell may have gaps between its marks, so its centre is a mean and needn't be a level. Weight in a distant band can pull a mark far out, and the centre too.", "Densities of states are of both spins, and are converged to about 5%, except beside narrow peaks and in dips. Those at the Fermi level are averaged over about 0.1 eV, so beside a steep edge they take in its tail."], "caution": "Some of these results are doubtful; see the notes after them.", "values": {"filled_shells": {"Zn 3d": {"electrons_per_atom": 10.0, "centre_eV": -7.88, "lower_mark_eV": -8.4, "upper_mark_eV": -7.4}, "Ga 4s": {"electrons_per_atom": 1.7, "centre_eV": -6.6, "lower_mark_eV": -10.1, "upper_mark_eV": -1.7}, "Ga 4p": {"electrons_per_atom": 3.3, "centre_eV": -4.08, "lower_mark_eV": -8.5, "upper_mark_eV": -0.8}}, "states_at_the_fermi_level_per_eV_per_atom": 0.28, "mean_states_per_eV_per_atom_in_ranges_from_the_fermi_level": {"−1.5 to 0 eV": 0.29, "−0.3 to 0 eV": 0.28, "0 to 0.3 eV": 0.26, "0 to 1.5 eV": 0.28}, "shares_at_the_fermi_level_percent": {"Ga 4p": 33, "Ga 4s": 6, "Zn 3d": 3, "the rest": 58}, "states_at_the_fermi_level_per_eV_per_atom_of_its_element": {"Zn 3d": 0.01, "Ga 4s": 0.071, "Ga 4p": 0.37}}, "structure": {"cell": {"a": 3.913, "c": 7.872}, "sites": [["Zn", "2a", 0, 0, 0], ["Zn", "4d", 0, 0.5, 0.25], ["Ga", "2b", 0, 0, 0.5]], "relaxed_in": "r²SCAN", "starting_structure": "a calculated one from the Alexandria database"}, "ground_state": {"method": "r²SCAN", "program": "our DFT code", "energy_above_hull_meV_per_atom": 65, "magnetic_order": "none"}, "notes_on_the_results": {"notes": ["Within 1.5 eV of the Fermi level the density of states, per eV and atom and averaged over about 0.1 eV, is highest (0.33) at the upper end of that range. Within 1.5 eV of the Fermi level it is lowest (0.26) at +0.10 eV.", "The rest of the states lies in shells that aren't named, such as most elements' outer s, or in no orbital, as between the atoms. At the Fermi level it is so large that the named shells are a poor description. Most metals' empty p shells aren't projected on, so their neighbours' counts and shares take in part of that weight."]}, "run_times": {"this_property": ["Our DFT code, r²SCAN single point with density of states (4 atoms, 10×10×10 k-mesh, 19×19×19 k-mesh for the density of states): 29 s on 4 vCPUs (Intel Xeon)."]}}